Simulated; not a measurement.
{"formula": "Cu2ZnSiTeS3", "space_group": "Cm", "property": "orbital make-up of the electronic states", "method": {"name": "r²SCAN, with Löwdin's projections of the states", "program": "our DFT code", "known_error": "In our tests on 61 crystals, our DFT code and VASP agreed within 0.05 eV on a centre and 1 point on a share nine times in ten, but another choice of orbitals often changes a share by 10 to 60% of itself, and typically moves a centre by 0.1 eV, or by 0.3 for an early metal's d and 0.7 for a metal's p."}, "notes": ["Our DFT code projects the states on free atoms' orbitals, made orthogonal by Löwdin's method, and our own script averages over energy, so counts and shares are approximate.", "A shell's centre is the mean energy of the middle 80% of its filled states, over all its element's atoms, and its marks are the means around their 10% and 90% points. Its count includes its share of the bonds, so a formally empty shell has one too.", "In our tests against measurement (in arXiv:1505.05245 and arXiv:2007.11150), r²SCAN put the d states of Zn and Cd 1.6 to 3.2 eV too high.", "Energies are from the valence-band top, and states are counted down to −12 eV, or −17 for Zn 3d, Si 3p, Te 5s, Te 5p and S 3p. A shell may have gaps between its marks, so its centre is a mean and needn't be a level. Weight in a distant band can pull a mark far out, and the centre too.", "The shares of the highest filled and the lowest empty state are means over any states that are degenerate with them. Those within 0.3 eV can differ, since a flatter band nearby can outweigh that state.", "These states are calculated without spin–orbit coupling, which would split Te 5p.", "The remaining notes are on the crystal's structure and ground state.", "r²SCAN puts Cu's and Ag's filled d levels too high, so such a compound's gap is typically 0.6 to 1.1 eV too narrow, and can close."], "caution": "Some of these results are doubtful; see the notes after them.", "structure": {"cell": {"a": 7.723, "b": 7.565, "c": 6.612, "beta": 124.77}, "sites": [["Cu", "4b", 0, 0.2187, 0], ["Zn", "2a", 0.4912, 0, 0.46], ["Si", "2a", 0.9632, 0, 0.4617], ["Te", "2a", 0.3554, 0, 0.7403], ["S", "2a", 0.8618, 0, 0.7052], ["S", "4b", 0.3581, 0.2681, 0.2246]], "relaxed_in": "r²SCAN", "starting_structure": "a calculated one from the Open Quantum Materials Database"}, "values": {"filled_shells": {"Cu 3d": {"electrons_per_atom": 9.8, "centre_eV": -2.09, "lower_mark_eV": -3.9, "upper_mark_eV": -1.0}, "Zn 3d": {"electrons_per_atom": 10.0, "centre_eV": -7.65, "lower_mark_eV": -7.8, "upper_mark_eV": -7.0}, "Si 3p": {"electrons_per_atom": 2.3, "centre_eV": null, "lower_mark_eV": null, "upper_mark_eV": -2.6}, "Te 5s": {"electrons_per_atom": 1.8, "centre_eV": -11.77, "lower_mark_eV": -12.2, "upper_mark_eV": -6.4}, "Te 5p": {"electrons_per_atom": 4.7, "centre_eV": -3.22, "lower_mark_eV": -6.2, "upper_mark_eV": -0.6}, "S 3p": {"electrons_per_atom": 4.9, "centre_eV": -4.56, "lower_mark_eV": -7.2, "upper_mark_eV": -1.4}}, "shares_within_0.3_eV_of_the_valence_band_top_percent": {"Cu 3d": 39, "Te 5p": 32, "S 3p": 24, "Si 3p": 1, "the rest": 4}, "shares_within_0.3_eV_of_the_conduction_band_bottom_percent": {"S 3p": 12, "Si 3p": 8, "Te 5p": 7, "Cu 3d": 5, "Te 5s": 1, "the rest": 66}, "shares_of_the_highest_filled_state_percent": {"Te 5p": 39, "Cu 3d": 35, "S 3p": 23, "the rest": 3}, "shares_of_the_lowest_empty_state_percent": {"S 3p": 7, "Te 5p": 5, "Cu 3d": 5, "Si 3p": 5, "Te 5s": 4, "the rest": 74}}, "ground_state": {"method": "r²SCAN", "program": "our DFT code", "energy_above_hull_meV_per_atom": 50, "magnetic_order": "none"}, "notes_on_the_results": {"notes": ["Part of Si 3p lies far down, among the s bands, which pull its lower mark down to −14.4 eV, and can pull its centre too, which comes out at −7.40 eV, so neither is given as a value.", "The rest of the states lies in shells that aren't named, such as most elements' outer s, or in no orbital, as between the atoms. At the conduction-band bottom it is so large that the named shells are a poor description. Most metals' empty p shells aren't projected on, so their neighbours' counts and shares take in part of that weight."]}, "run_times": {"this_property": ["Our DFT code, r²SCAN single point with density of states (8 atoms, 5×5×5 k-mesh, 1,440-point k-mesh for the density of states): 28 s on 16 vCPUs (AMD EPYC)."]}}